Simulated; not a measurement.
{"film": "amorphous In–Ga–Sn–Zn oxide (In:Ga:Sn:Zn = 2:1:1:2)", "atoms_in_a_cell": {"In": 20, "Ga": 10, "Sn": 10, "Zn": 20, "O": 85}, "method": "Plane-wave PAW calculations in our DFT code, on periodic amorphous cells of 52 to 72 metal atoms, which a learned potential quenched and r²SCAN relaxed. The other methods are single points there, and the nuclei are at rest. DD-PBE0 has 1/ε∞ of exact exchange, and HISS is a double range-separated hybrid. DD-RSH-CAM has Thomas and Fermi's range here, counting any filled outer d shells, which isn't fitted to ε(q) as the published method's is. In the gaps that share is 0.259 and that range 1.29 Å⁻¹, while for ε∞ DD-PBE0's share is 1.11 over r²SCAN's ε∞ of the cell. The structures are from the one k-point (¼, ¼, ¼), and the levels and masses from a 2×2×2 mesh that includes Γ. Permittivities are by perturbation theory, with the field on a shifted 2×2×2 mesh in r²SCAN, and at that one k-point in DD-PBE0, which lowered a hybrid's ε∞ by 1% in a cell of InGaZnO₄. The middle of the smooth cutoff is at 540 eV, or 510 in the hybrids and 570 in TASK, and the ageing's trials were at 330.", "film's_making": "The film is modelled by 6 cubic and periodic cells of 145 atoms, with no surface and no hydrogen of their own. They're fully oxidised (In at +3, Ga at +3, Sn at +4, Zn at +2), so no cation dopes them, and they have no carriers. A learned potential cooled each from a melt, at 30 K/ps from 1,900 to 700 K, at no pressure. Its cations began mixed at random, and cells so small can't show whether they would separate. 1 more of this film's cells was dropped for beginning to crystallise. r²SCAN relaxed the cells to zero pressure, though a cube keeps a shear stress, mostly of 1 to 2 GPa, and aged them: it put a vacancy (neutral, and +2) or a proton at each O, or a hydride beside each metal atom, relaxed, undid that and relaxed again, and kept forms that were over 0.04 eV lower with no O–O or metal–metal bond. A wider search can still find lower ones. A sputtered or ALD film isn't made so, and its structure may differ.", "definitions": "The gap is from the highest filled level to the lowest empty one. The former is a localised tail state, so it isn't a Tauc gap. An edge's zero is the electrostatic potential within 0.5 Å of the O nuclei, less the free atom's, as a mean. It depends on the PAW datasets, so only changes between films in one method mean anything. Those aren't band offsets, since the zero moves with O's neighbours, as a core level does. The mass is the mean of three at the conduction band's minimum, with no carriers. The ions' part is harmonic and at fixed strain, and one soft mode can raise it greatly, so a film's is its cells' median. A metal atom is bonded to each O within 2.65 Å for In, 2.4 Å for Ga, 2.6 Å for Sn and 2.5 Å for Zn. The number of atoms that a state is spread over is the inverse of the sum of their shares' squares. Bragg strength is the mean of the three largest |⟨exp(ik·r)⟩|², and crystal-like atoms are counted by Steinhardt's q₆, each for the more ordered of the cations and the anions. A cell that passed 0.35 or 25% was dropped.", "known_errors": "The following tests are of the same methods in amorphous In–Ga–Zn oxides, and not in this film. In one cell of InGaZnO₄, Γ alone gave gaps within 0.05 eV (1.1%) of this mesh's in r²SCAN, TASK, HSE06, PBE0, DD-RSH-CAM and G₀W₀, and finer meshes raised r²SCAN's ε∞ by 0.4%. G₀W₀'s gap there, at Γ, was 21% wider from HSE06 than from r²SCAN. Before any ageing, eight cells of InGaZnO₄ that were three times as large had mean gaps at Γ 11 ± 4% narrower in r²SCAN and 7 ± 2% in HSE06 than eight of 168 atoms (with standard errors). So the gap isn't converged in size, probably since a larger cell holds a deeper tail state. In r²SCAN those cells were 1.3 ± 0.8% denser, and their mean bonds 0.1 to 0.2% longer. For ten cells drawn at random across the films, r²SCAN in VASP (at 600 eV, with its own PAW datasets) gave gaps at Γ 1.2 to 2.7% narrower than our DFT code's, and pressures of 0.8 to 1.1 GPa, which our DFT code's stiffnesses turn into 0.8 to 1.2% more volume. With harder datasets, at 750 eV and Γ alone, one of them had −0.6 GPa.", "lab_check": "Measured amorphous oxides with Sn, Si or Mg were compared with the nearest of our films, or with a mean of two. Films with W, Al, Hf or any other added cation weren't checked, nor were any masses, edges or permittivities. Four densities, of In–Si and In–Sn oxides, were 7.2% off in r²SCAN (root mean square), and their changes by 60% of the measured ones, which misses our bars of 5 and 50%. In–Si's three were 5 to 9% too high and In–Sn's 4% too low, but they were measured in different ways. With no bar set, ours were 16 and 21% denser than an ALD Sn–Zn oxide and SnO₂ from solution. The peaks of nine In–O, Sn–O and Zn–O bond lengths were 0.8% off (root mean square), within our bar of 2%. Against six measured gaps of oxides with Sn or Mg, HSE06's were 17 to 45% too narrow (31% on average), which misses our bar of 15%, r²SCAN's 63% and TASK's 36%, while DD-RSH-CAM's were on average 18% too wide. HISS's and DD-PBE0's were 12 and 15% off, either way (root mean squares). No method gave the changes from film to film better than guessing none, though the papers' ways of reading a gap differ by about as much as their films do. A measured gap is an extrapolated onset, which leaves out the tail states that set these.", "network_in_r²SCAN": {"percent_of_atoms_by_their_number_of_bonds": {"In": {"4": 2, "5": 34, "6": 58, "7": 6}, "Ga": {"4": 57, "5": 42, "6": 2}, "Sn": {"5": 15, "6": 85}, "Zn": {"4": 55, "5": 41, "6": 4}, "O": {"3": 41, "4": 58, "5": 1}}, "bonds'_quartiles_Å": {"In–O": [2.117, 2.179, 2.254], "Ga–O": [1.84, 1.875, 1.923], "Sn–O": [2.034, 2.069, 2.112], "Zn–O": [1.958, 2.022, 2.094]}, "percent_of_linked_polyhedra_that_share": {"a corner": 75, "an edge": 24, "a face": 1}, "radius_of_a_cell's_widest_void_to_the_nuclei_Å": 2.4, "Bragg_strength": 0.2, "percent_of_crystal-like_atoms": 4, "mean_Bader_charges_e": {"In": 1.95, "Ga": 1.94, "Sn": 2.53, "Zn": 1.32, "O": -1.3}}, "edge_states_in_HSE06": {"highest_filled": {"atoms_that_it_is_spread_over": 13, "percent_on": {"In": 2, "Ga": 1, "Sn": 0, "Zn": 13, "O": 84}}, "lowest_empty": {"atoms_that_it_is_spread_over": 129, "percent_on": {"In": 21, "Ga": 5, "Sn": 9, "Zn": 13, "O": 51}}}, "warnings_on_these_values": ["permittivities: soft_polar_mode (in 5 of 6 cells)", "DD-PBE0's ε∞: coarse_field_mesh (in 6 of 6 cells)"], "values": {"gap, in eV": {"mean": {"r²SCAN": 1.18, "TASK": 2.06, "HSE06": 2.27, "HISS": 3.2, "DD-PBE0": 3.05, "DD-RSH-CAM": 3.85}, "standard_deviation_over_cells": {"r²SCAN": 0.2, "TASK": 0.22, "HSE06": 0.2, "HISS": 0.21, "DD-PBE0": 0.2, "DD-RSH-CAM": 0.18}}, "valence edge against a reference at the O atoms, in eV": {"mean": {"r²SCAN": -10.12, "TASK": -10.6, "HSE06": -10.94, "HISS": -11.95, "DD-PBE0": -11.41, "DD-RSH-CAM": -12.22}, "standard_deviation_over_cells": {"r²SCAN": 0.18, "TASK": 0.2, "HSE06": 0.18, "HISS": 0.19, "DD-PBE0": 0.18, "DD-RSH-CAM": 0.16}}, "conduction edge against a reference at the O atoms, in eV": {"mean": {"r²SCAN": -8.93, "TASK": -8.54, "HSE06": -8.67, "HISS": -8.75, "DD-PBE0": -8.36, "DD-RSH-CAM": -8.38}, "standard_deviation_over_cells": {"r²SCAN": 0.03, "TASK": 0.02, "HSE06": 0.03, "HISS": 0.04, "DD-PBE0": 0.03, "DD-RSH-CAM": 0.03}}, "electron's effective mass, in m₀": {"mean": {"r²SCAN": 0.214, "TASK": 0.265, "HSE06": 0.237}, "standard_deviation_over_cells": {"r²SCAN": 0.003, "TASK": 0.005, "HSE06": 0.004}}, "optical permittivity ε∞": {"mean": {"r²SCAN": 4.3, "DD-PBE0": 3.86}, "standard_deviation_over_cells": {"r²SCAN": 0.04, "DD-PBE0": 0.05}}, "ions' part of the static permittivity": {"median": {"r²SCAN": 11.1}, "standard_deviation_over_cells": {"r²SCAN": 1.4}}, "density, in g/cm³": {"mean": {"r²SCAN": 6.36}, "standard_deviation_over_cells": {"r²SCAN": 0.1}}, "mean In–O bond, in Å": {"mean": {"r²SCAN": 2.197}, "standard_deviation_over_cells": {"r²SCAN": 0.007}}, "mean Ga–O bond, in Å": {"mean": {"r²SCAN": 1.9}, "standard_deviation_over_cells": {"r²SCAN": 0.027}}, "mean Sn–O bond, in Å": {"mean": {"r²SCAN": 2.083}, "standard_deviation_over_cells": {"r²SCAN": 0.004}}, "mean Zn–O bond, in Å": {"mean": {"r²SCAN": 2.045}, "standard_deviation_over_cells": {"r²SCAN": 0.016}}, "mean number of bonds of In": {"mean": {"r²SCAN": 5.68}, "standard_deviation_over_cells": {"r²SCAN": 0.1}}, "mean number of bonds of Ga": {"mean": {"r²SCAN": 4.45}, "standard_deviation_over_cells": {"r²SCAN": 0.24}}, "mean number of bonds of Sn": {"mean": {"r²SCAN": 5.85}, "standard_deviation_over_cells": {"r²SCAN": 0.1}}, "mean number of bonds of Zn": {"mean": {"r²SCAN": 4.49}, "standard_deviation_over_cells": {"r²SCAN": 0.15}}, "mean number of bonds of O": {"mean": {"r²SCAN": 3.61}, "standard_deviation_over_cells": {"r²SCAN": 0.06}}}, "ageing_in_r²SCAN": {"trials": 3652, "distinct_lower_forms_found,_summed_over_their_rounds": 36, "lower_forms_taken": 9, "each_cell's_fall_in_energy_eV": [0.75, 0.9, 0.34, 0.53, 0.18, 0.17], "like_trials_afterwards_at_random_sites": 144, "falls_of_over_0.04_eV_in_those": []}, "note_on_the_runs": "A run of the ageing, or of its test, holds up to about 50 relaxations, of which only the longest gives the steps and atoms below. A figure in a warning there is one run's.", "run_times": ["anneals by molecular dynamics, and relaxations with a learned potential, and not DFT, 3 runs (145 atoms): 117 to 770 s each on one shared H100.", "r²SCAN relaxation of the atoms and the volume, in our DFT code, 15 runs (145 atoms): 30 to 98 s each on 16 vCPUs (AMD EPYC, Intel Xeon).", "rough r²SCAN relaxations that age the cell, in our DFT code, 1220 runs (144 to 146 atoms): 101 to 2,208 s each on 8 vCPUs (AMD EPYC, Intel Xeon).", "r²SCAN relaxations of the ageing's lower forms, in our DFT code, 9 runs (145 atoms): 33 to 390 s each on 16 vCPUs (AMD EPYC, Intel Xeon).", "permittivities by perturbation theory, in r²SCAN and then DD-PBE0, in our DFT code, 6 runs (145 atoms): 65 to 79 s each on one H100.", "single points in r²SCAN, TASK, HSE06, HISS, DD-PBE0, DD-RSH-CAM, with the search for lower states, in our DFT code, 6 runs (145 atoms): 138 to 161 s each on one H100.", "effective masses by perturbation theory, in r²SCAN, TASK and HSE06, in our DFT code, 6 runs (145 atoms): 20 to 30 s each on one H100.", "r²SCAN relaxations that test the cell's ageing, in our DFT code, 6 runs (144 to 146 atoms): 1,406 to 3,060 s each on 16 vCPUs (Intel Xeon)."]}